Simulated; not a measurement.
{"formula": "Sr3Ag2Sn4", "space_group": "C2/m", "property": "orbital make-up of the electronic states", "method": {"name": "r²SCAN, with Löwdin's projections of the states", "program": "our DFT code", "known_error": "In our tests on 61 crystals, our DFT code and VASP agreed within 0.05 eV on a centre and 1 point on a share nine times in ten, but another choice of orbitals often changes a share by 10 to 60% of itself, and typically moves a centre by 0.1 eV, or by 0.3 for an early metal's d and 0.7 for a metal's p."}, "notes": ["Our DFT code projects the states on free atoms' orbitals, made orthogonal by Löwdin's method, and our own script averages over energy, so counts and shares are approximate.", "A shell's centre is the mean energy of the middle 80% of its filled states, over all its element's atoms, and its marks are the means around their 10% and 90% points. Its count includes its share of the bonds, so a formally empty shell has one too.", "Energies are from the Fermi level, and states are counted down to −12 eV, or −17 for Sn 5s and Sn 5p. A shell may have gaps between its marks, so its centre is a mean and needn't be a level. Weight in a distant band can pull a mark far out, and the centre too.", "Densities of states are of both spins, and are converged to about 5%, except beside narrow peaks and in dips. Those at the Fermi level are averaged over about 0.1 eV, so beside a steep edge they take in its tail.", "The rest of the states lies in shells that aren't named, such as most elements' outer s, or in no orbital, as between the atoms. Most metals' empty p shells aren't projected on, so their neighbours' counts and shares take in part of that weight.", "The empty d shell of Sr is projected on for the shares, and not for the counts.", "The d shell of Sr is wide enough to take in part of the neighbours' states, so its weight at the Fermi level can be too high.", "These states are calculated without spin–orbit coupling, which would split Sn 5p."], "structure": {"cell": {"a": 12.468, "b": 4.741, "c": 9.479, "beta": 102.03}, "sites": [["Sr", "2a", 0, 0, 0], ["Sr", "4i", 0.3354, 0, 0.3359], ["Ag", "4i", 0.3912, 0, 0.716], ["Sn", "4i", 0.0574, 0, 0.3871], ["Sn", "4i", 0.2861, 0, 0.9382]], "relaxed_in": "r²SCAN", "starting_structure": "a calculated one from the Alexandria database"}, "values": {"filled_shells": {"Ag 4d": {"electrons_per_atom": 9.8, "centre_eV": -5.02, "lower_mark_eV": -5.6, "upper_mark_eV": -4.4}, "Sn 5s": {"electrons_per_atom": 1.6, "centre_eV": -7.38, "lower_mark_eV": -9.1, "upper_mark_eV": -3.2}, "Sn 5p": {"electrons_per_atom": 3.5, "centre_eV": -2.07, "lower_mark_eV": -5.5, "upper_mark_eV": -0.4}}, "states_at_the_fermi_level_per_eV_per_atom": 0.54, "mean_states_per_eV_per_atom_in_ranges_from_the_fermi_level": {"−1.5 to 0 eV": 0.54, "−0.3 to 0 eV": 0.52, "0 to 0.3 eV": 0.47, "0 to 1.5 eV": 0.33}, "shares_at_the_fermi_level_percent": {"Sn 5p": 55, "Sr 4d": 34, "Ag 4d": 3, "Sn 5s": 2, "the rest": 7}, "states_at_the_fermi_level_per_eV_per_atom_of_its_element": {"Sr 4d": 0.55, "Ag 4d": 0.071, "Sn 5s": 0.022, "Sn 5p": 0.67}}, "ground_state": {"method": "r²SCAN", "program": "our DFT code", "energy_above_hull_meV_per_atom": 25, "magnetic_order": "none"}, "notes_on_the_results": {"notes": ["Within 1.5 eV of the Fermi level the density of states, per eV and atom and averaged over about 0.1 eV, is highest (0.66) at −1.40 eV. It stays above half of that from −2.98 to +0.33 eV, which reaches beyond those 1.5 eV. Within 1.5 eV of the Fermi level it is lowest (0.21) at +0.55 eV."]}, "run_times": {"this_property": ["Our DFT code, r²SCAN single point with density of states, 2 runs (9 atoms, 256 k-points, 1,575-point k-mesh for the density of states): 35 to 36 s each on 16 vCPUs (AMD EPYC).", "Of these, the runs added for the analysis of the shells (methods run: r²SCAN) used 9.3 vCPU-minutes.", "Of these, the runs added for the analysis of the Fermi level (methods run: r²SCAN) used 9.6 vCPU-minutes.", "A calculation may also rest on runs that weren't added for it."]}}